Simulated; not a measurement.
{"formula": "Ag3AuSe2", "space_group": "I4_132", "property": "dielectric response", "method": {"name": "r²SCAN perturbation theory, at 0 K", "program": "dft"}, "notes": ["In our tests on crystals that have gaps under 1.5 eV and no Pb or Bi, the electronic permittivity was up to 40% off.", "The indices and the reflectance, at normal incidence, hold well below the gap and above the vibrations, and the polarisability is by Clausius and Mossotti's relation.", "Tensors have x along a and y in the plane of a and b, and a Born tensor is that of the atom at its site's listed position, with a row for each direction of the field.", "The listed frequencies are harmonic, at Γ and transverse, with each degenerate set given once. Stability away from Γ wasn't calculated.", "The values leave out spin–orbit coupling.", "The remaining notes are on the crystal's structure and ground state.", "r²SCAN puts Cu's and Ag's filled d levels too high, so such a compound's gap is typically 0.6 to 1.1 eV too narrow, and can close."], "caution": "Some of these results are doubtful; see the notes after them.", "values": {"static_permittivity": 22.3, "electronic_permittivity": 13.0, "ionic_permittivity": 9.27, "refractive_index": 3.61, "principal_refractive_indices": [3.609, 3.609, 3.609], "birefringence": 0.0, "reflectance_below_the_gap": 0.32, "electronic_polarisability_Å3_per_formula_unit": 24.1, "static_permittivity_tensor": [[22.3, 0, 0], [0, 22.3, 0], [0, 0, 22.3]], "electronic_permittivity_tensor": [[13.0, 0, 0], [0, 13.0, 0], [0, 0, 13.0]], "born_charges_e": [{"site": "Ag", "mean": 1.53, "tensor": [[1.25, 0, 0], [0, 1.51, -0.04], [0, -0.12, 1.81]]}, {"site": "Au", "mean": 0.35, "tensor": [[0.35, 0.6, 0.6], [0.6, 0.35, 0.6], [0.6, 0.6, 0.35]]}, {"site": "Se", "mean": -2.47, "tensor": [[-2.47, 0.52, 0.26], [0.26, -2.47, 0.52], [0.52, 0.26, -2.47]]}], "infrared_active_frequencies_cm-1": [31, 38, 51, 57, 69, 87, 104, 129, 212], "permittivity_that_each_adds": [1.02, 0.76, 0.02, 0.0, 0.46, 0.42, 5.46, 0.96, 0.19], "other_optical_frequencies_cm-1": [30, 34, 35, 52, 52, 58, 66, 69, 74, 76, 83, 89, 104, 148, 152, 153, 180, 184, 211], "highest_polar_longitudinal_frequency_cm-1": 214}, "structure": {"cell": {"a": 10.036}, "sites": [["Ag", "24f", 0.3708, 0, 0.25], ["Au", "8a", 0.125, 0.125, 0.125], ["Se", "16e", 0.2675, 0.2675, 0.2675]], "relaxed_in": "r²SCAN", "starting_structure": "a measured one from the Crystallography Open Database"}, "ground_state": {"method": "r²SCAN", "program": "dft", "energy_above_hull_meV_per_atom": 0, "magnetic_order": "none"}, "notes_on_the_results": {"notes": ["The k-mesh may be coarse for the vibrations. It wasn't refined further, since a small error in their forces would change the static permittivity by under 4%.", "The least direct gap is only 0.43 eV in r²SCAN, whose gaps are usually too narrow, so the electronic permittivity and the figures that grow with it may be too large. In our tests r²SCAN's ε∞ was 7% above measurement in GaAs, but 29% in Cu₂O, whose band edge has d states.", "Of the 9.27 that the ions add to the mean permittivity, 5.46 comes from the vibration at 104 cm⁻¹ (kinetic energy 58% Se and 42% Ag), 1.02 from that at 31 cm⁻¹ (53% Au, 37% Se and 11% Ag) and 0.96 from that at 129 cm⁻¹ (65% Se and 34% Ag). The polar vibrations' mean frequency, weighted by what each adds and taken over inverse squares, is 63 cm⁻¹.", "The lowest optical vibration's kinetic energy is 59% Ag, 25% Au and 15% Se, and the highest one's 58% Se and 41% Au.", "The structure's symmetry forbids piezoelectricity.", "The remaining notes are on the crystal's structure and ground state.", "The ground state's band edges weren't searched for again with spin–orbit coupling, so its gap with that may be too wide."], "on_the_method": {"known_error": "In our tests against measurements, in r²SCAN, electronic permittivities over 5, in transition metals' compounds, were typically 16% too high (12 crystals), and static ones from 20 to 40 were 16% off (20, mostly measured at room temperature)."}}, "run_times": {"this_property": ["r²SCAN DFPT Γ-point phonons, permittivity and Born charges with their ground state (24 atoms, 5×5×5 k-mesh, further k-points of its own for the field's response): 10 min on 16 vCPUs (Intel Xeon)."]}}